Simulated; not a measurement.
{"formula": "Tl4BiCl7", "space_group": "C2/m", "property": "orbital make-up of the electronic states", "method": {"name": "r²SCAN+rVV10, with Löwdin's projections of the states", "program": "our DFT code", "known_error": "In our tests on 61 crystals, our DFT code and VASP agreed within 0.05 eV on a centre and 1 point on a share nine times in ten, but another choice of orbitals often changes a share by 10 to 60% of itself, and typically moves a centre by 0.1 eV, or by 0.3 for an early metal's d and 0.7 for a metal's p."}, "notes": ["Our DFT code projects the states on free atoms' orbitals, made orthogonal by Löwdin's method, and our own script averages over energy, so counts and shares are approximate.", "A shell's centre is the mean energy of the middle 80% of its filled states, over all its element's atoms, and its marks are the means around their 10% and 90% points. Its count includes its share of the bonds, so a formally empty shell has one too.", "Energies are from the valence-band top, and states are counted down to −17 eV. A shell may have gaps between its marks, so its centre is a mean and needn't be a level. Weight in a distant band can pull a mark far out, and the centre too.", "The shares of the highest filled and the lowest empty state are means over any states that are degenerate with them. Those within 0.3 eV can differ, since a flatter band nearby can outweigh that state.", "The rest of the states lies in shells that aren't named, such as most elements' outer s, or in no orbital, as between the atoms.", "These states are calculated without spin–orbit coupling, which would split Bi 6p and Tl 6p.", "The remaining notes are on the crystal's structure and ground state.", "Without spin–orbit coupling, the gap in r²SCAN+rVV10 of a compound of Pb, Bi or Po can be far wider than the real one, as it is in PbTe and Bi₂Te₃.", "With spin–orbit coupling a gap in r²SCAN+rVV10 is usually too narrow, so it needn't be nearer the real one than the gap without."], "structure": {"cell": {"a": 19.53, "b": 5.357, "c": 7.191, "beta": 103.87}, "sites": [["Tl", "4i", 0.2983, 0, 0.7816], ["Tl", "4i", 0.4166, 0, 0.3668], ["Bi", "2a", 0, 0, 0], ["Cl", "2b", 0, 0.5, 0], ["Cl", "4i", 0.0765, 0, 0.3634], ["Cl", "4i", 0.124, 0, 0.8915], ["Cl", "4i", 0.2719, 0, 0.3449]], "relaxed_in": "r²SCAN+rVV10", "starting_structure": "a calculated one from the Alexandria database"}, "values": {"filled_shells": {"Tl 6s": {"electrons_per_atom": 1.9, "centre_eV": -3.27, "lower_mark_eV": -4.9, "upper_mark_eV": -0.4}, "Tl 6p": {"electrons_per_atom": 0.8, "centre_eV": null, "lower_mark_eV": null, "upper_mark_eV": -1.0}, "Bi 6s": {"electrons_per_atom": 2.0, "centre_eV": -9.45, "lower_mark_eV": -13.8, "upper_mark_eV": -1.5}, "Bi 6p": {"electrons_per_atom": 1.8, "centre_eV": null, "lower_mark_eV": null, "upper_mark_eV": -2.8}, "Cl 3p": {"electrons_per_atom": 5.4, "centre_eV": -2.03, "lower_mark_eV": -4.1, "upper_mark_eV": -0.8}}, "shares_within_0.3_eV_of_the_valence_band_top_percent": {"Cl 3p": 59, "Tl 6s": 37, "Tl 6p": 2, "Bi 6s": 1, "the rest": 1}, "shares_within_0.3_eV_of_the_conduction_band_bottom_percent": {"Bi 6p": 73, "Cl 3p": 11, "Tl 6p": 2, "the rest": 13}, "shares_of_the_highest_filled_state_percent": {"Cl 3p": 59, "Tl 6s": 39, "Tl 6p": 1, "the rest": 1}, "shares_of_the_lowest_empty_state_percent": {"Bi 6p": 78, "Cl 3p": 7, "Tl 6p": 3, "the rest": 12}}, "ground_state": {"method": "r²SCAN+rVV10", "program": "our DFT code", "energy_above_hull_meV_per_atom": 64, "magnetic_order": "none"}, "notes_on_the_results": {"notes": ["Part of Tl 6p lies far down, among the s bands, which pull its lower mark down to −14.3 eV, and can pull its centre too, which comes out at −4.39 eV, so neither is given as a value.", "Part of Bi 6p lies far down, among the s bands, which pull its lower mark down to −14.7 eV, and can pull its centre too, which comes out at −5.38 eV, so neither is given as a value."]}, "run_times": {"this_property": ["Our DFT code, r²SCAN+rVV10 single point with density of states (12 atoms, 100 k-points, 968-point k-mesh for the density of states): 29 s on 16 vCPUs (AMD EPYC)."]}}